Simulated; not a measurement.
{"molecule": "LuI3", "what": "The cross section and rate for the ionisation of lutetium triiodide by electrons, with its polarisability, in the gas", "formula": "I3Lu", "about": "Each species is calculated as one molecule in vacuum, in its lowest form found. Molecules are chosen to fill series, and some have never been made.", "series": ["The ions of MI3, in the gas", "The ions of LuX3, in the gas", "The ions of LuIₙ, in the gas"], "method": {"structure": "The lowest form found of the neutral, a singlet, from starts that the learned potential OrbMol-v2 proposed. It was relaxed in ωB97X-D3(BJ), in PySCF.", "cross_section": "The binary-encounter-Bethe (BEB) model of Kim and Rudd (Phys. Rev. A 50, 3954), a formula with no fitted constant, on the binding and kinetic energies of Hartree–Fock orbitals from PySCF 2.15.1. Those are in def2-TZVP. The level with the largest share (92%) of the orbital that ωB97X-D3(BJ)'s ion lacks is moved to ωB97M-V's vertical ionisation energy, as is any that lies above that, and the others keep Hartree–Fock's energies, which are often too deep. The rates depend strongly on those levels, so they're rougher than the peak. It's the total over all the ions that a collision gives, but leaves out excitation followed by autoionisation. Orbitals of like energies are listed together. Atoms beyond Ne have that basis uncontracted, and SBKJC core potentials, after Huo and Kim (Chem. Phys. Lett. 319, 576). Ionisation from those cores is left out. Lu has def2's core potential.", "on_G₀W₀'s_levels": "The same sum, on ωB97X-D3(BJ)'s orbitals in that basis, with their binding energies from PySCF's G₀W₀ (density-fitted, by analytic continuation), and with no level moved. Each estimates a band of the photoelectron spectrum, without spin–orbit coupling, though beyond about 20 eV a real band often breaks up into satellites. Levels that DFT puts deeper than 40 eV only keep DFT's energies, and are marked so. A level's make-up is Löwdin's, in the free atoms' orbitals.", "dipole_and_polarisability": "ωB97M-V without its VV10 term, in PySCF, with all electrons in x2c-TZVPPall and diffuse functions. The polarisability is the electronic part alone, from the dipole in small static fields."}, "checks_against_measurements": ["On 1 measured peak cross section of a transition metal's compound, BEB on Hartree–Fock's levels is off by 0.30 Å² (2.0%), but that is too few to judge. BEB on G₀W₀'s levels is off by 9.7%.", "The rates, and the cross sections away from the peak, aren't checked.", "On 23 measured first photoelectron bands of transition metals' compounds (mostly closed shells), G₀W₀ is off by a mean of 0.25 eV (2.6%) and at most 0.7 eV, which passes the limit of 5% that was set beforehand. Their deeper levels aren't checked.", "On 16 measured polarisabilities (of hydrides, halides, three metallocenes and OsO4), ωB97M-V is off by a mean of 0.31 Å³ (3.6%), which passes the limit of 6% that was set beforehand, as do its trends. It had no case like this one, so this counts as unchecked."], "vertical_ionisation_energy_eV": {"ωB97M-V": 9.65, "PBE0-D3(BJ)": 9.17, "r²SCAN-D4": 8.98, "B2GP-PLYP-D3(BJ)": 9.4, "CCSD(T)": 9.61}, "Hartree–Fock_orbitals_[binding_eV,kinetic_eV,electrons]": [[10.1, 14.2, 2, "moved to the ionisation energy"], [10.7, 13.7, 10], [11.3, 20.7, 4], [12.4, 17.7, 2], [24.0, 16.5, 4], [24.3, 30.7, 2], [26.2, 847.4, 14], [41.0, 99.3, 6], [76.5, 103.8, 2], [183.0, 688.7, 10], [370.4, 289.8, 6], [555.7, 230.6, 2]], "BEB_cross_section_Å²": {"10 eV": 0.0754, "12 eV": 1.78, "15 eV": 5.79, "20 eV": 10.7, "30 eV": 15.9, "50 eV": 18.7, "70 eV": 18.5, "100 eV": 17.1, "200 eV": 12.8, "500 eV": 7.38, "1000 eV": 4.56}, "its_peak": {"eV": 56, "Å²": 18.8}, "BEB_rate_coefficient_for_Maxwellian_electrons_m³_per_s": {"kT = 2 eV": {"value": 8.9e-16, "with_the_methods'_highest_and_lowest_ionisation_energies": [8.9e-16, 1e-15]}, "kT = 3 eV": {"value": 6.8e-15, "with_the_methods'_highest_and_lowest_ionisation_energies": [6.8e-15, 7.4e-15]}, "kT = 5 eV": {"value": 3.9e-14, "with_the_methods'_highest_and_lowest_ionisation_energies": [3.9e-14, 4.1e-14]}, "kT = 10 eV": {"value": 1.7e-13, "with_the_methods'_highest_and_lowest_ionisation_energies": [1.7e-13, 1.7e-13]}}, "on_G₀W₀'s_levels": {"G₀W₀_levels_[binding_eV,kinetic_eV,electrons,make-up]": [[9.7, 15.7, 2, "100% I 5p"], [10.3, 14.9, 10, "92% I 5p"], [10.8, 22.6, 4, "80% I 5p"], [11.8, 20.3, 2, "78% I 5p"], [17.5, 851.1, 14, "100% Lu 4f"], [20.8, 13.7, 6, "89% I 5s"], [37.4, 101.5, 6, "99% Lu 5p"], [69.1, 107.6, 2, "99% Lu 5s", "DFT's"], [158.8, 696.6, 10, "100% Lu 4d", "DFT's"], [335.6, 287.2, 6, "100% Lu 4p", "DFT's"], [515.4, 231.0, 2, "100% Lu 4s", "DFT's"]], "BEB_cross_section_Å²": {"10 eV": 0.0533, "12 eV": 2.35, "15 eV": 6.54, "20 eV": 11.6, "30 eV": 17.3, "50 eV": 20.4, "70 eV": 20.2, "100 eV": 18.6, "200 eV": 14.0, "500 eV": 8.21, "1000 eV": 5.13}, "its_peak": {"eV": 56, "Å²": 20.5}, "BEB_rate_coefficient_for_Maxwellian_electrons_m³_per_s": {"kT = 2 eV": 1.1e-15, "kT = 3 eV": 7.8e-15, "kT = 5 eV": 4.4e-14, "kT = 10 eV": 1.9e-13}, "agreement": "Its first level, at 9.73 eV, is 1% below ωB97M-V's vertical ionisation energy without its spin–orbit shift. Its peak is 9% above that on Hartree–Fock's levels, and its rate at kT = 3 eV is 15% above theirs."}, "in_ωB97M-V": {"dipole_moment_D": 0.01, "mean_polarisability_Å³": 21.3}, "atoms_in_ωB97X-D3(BJ)_Å": "Lu 0.000 0.000 0.000; I 1.302 -1.589 -1.763; I 0.043 2.689 -0.311; I -1.340 -1.100 2.079", "run_times": ["ωB97X-D3(BJ) relaxations of a neutral species, with its vibrations, and its single points in four functionals and with spin–orbit coupling, and its ions at that structure, its Hartree–Fock orbitals and its dipole in small fields, in PySCF (4 atoms): 1,075 s on 8 vCPUs (AMD EPYC).", "ωB97X-D3(BJ) single points of a neutral and its cation, with the neutral's Hartree–Fock orbitals and G0W0 levels, in PySCF (4 atoms): 514 s on 8 vCPUs (AMD EPYC)."]}